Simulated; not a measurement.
{"formula": "Ra2CmMoO6", "space_group": "I4/mmm", "property": "band gap", "method": {"name": "HSE06, without phonons or spin–orbit coupling", "program": "dft", "known_error": "We have no test on such magnets, and in our tests on four magnetic dioxides of actinides HSE06 missed the measured gap by 0.3 eV on average."}, "notes": ["Whether the gap is direct is judged in the zone of the magnetic cell, which is twice as large as the crystal's primitive cell and folds its bands.", "Spin–orbit coupling, which is left out, may change this gap.", "An atomic sphere holds only a third to three quarters of a 4d or 5d ion's spin.", "The remaining notes are on the crystal's structure and ground state.", "Nearly all the compounds of Cm and Ra from which the hull is built are copies of like elements' compounds, so a missing competing phase is likelier than usual.", "The gap in r²SCAN+U may be too narrow, but a U on Mo or W can also open a gap in a crystal that is really a metal.", "r²SCAN+U can choose the wrong magnetic order, or give one to a crystal that really has none."], "caution": "Some of these results are doubtful; see the notes after them.", "values": {"band_gap_eV": 1.01, "gap_type": "direct", "least_direct_gap_eV": 1.01, "band_gap_with_spin_orbit_eV": null, "sizes_of_the_largest_moments_within_atomic_spheres_μB": {"Cm": 6.35, "Mo": 0.5}}, "structure": {"cell": {"a": 6.132, "c": 8.504}, "sites": [["Ra", "4d", 0, 0.5, 0.25], ["Cm", "2a", 0, 0, 0], ["Mo", "2b", 0, 0, 0.5], ["O", "4e", 0, 0, 0.2748], ["O", "8h", 0.2662, 0.2662, 0]], "relaxed_in": "r²SCAN+U (U = 2.7 eV on Mo)", "starting_structure": "a guess, made by putting other elements into another crystal's structure, with its cell estimated from like compounds, by learned potentials and a fit to DFT's volumes"}, "ground_state": {"method": "r²SCAN+U", "program": "dft", "energy_above_hull_meV_per_atom": 0, "band_gap_eV": 0.72, "band_gap_with_spin_orbit_eV": 0.7, "magnetic_order": "antiferromagnetic"}, "notes_on_the_results": {"notes": ["HSE06 can hold up moments and open a false gap in a compound of a 4d or 5d metal that is really a metal, as many ruthenates and molybdates are.", "HSE06 with spin–orbit coupling isn't set up here for magnets. The change that the coupling makes in r²SCAN+U would leave a gap of 0.99 eV, but what it does to this partly filled shell there needn't hold in HSE06.", "The remaining notes are on the crystal's structure and ground state.", "The crystal's relaxation began in space group P-1 with 10 atoms in the primitive cell, and ended within 0.03 Å of the higher symmetry of space group I4/mmm."]}, "run_times": {"this_property": ["HSE06 single point with band energies, 2 runs (20 atoms, 18 k-points, bands at 6 k-points, spin-polarised): 8.6 to 16 min each on 32 vCPUs (Intel Xeon).", "PBEsol+U single point, 2 runs (20 atoms, 8 k-points, spin-polarised): 13 to 16 s each on 4 vCPUs (Intel Xeon).", "PBEsol+U search for the lowest filling of the orbitals (20 atoms, 8 k-points, spin-polarised, light settings): 94 s on 4 vCPUs (Intel Xeon).", "Together these used 13 vCPU-hours."]}}